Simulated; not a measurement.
{"series": "Selective deposition: a molecule's loss from a layer of Hacac [acetylacetone (enol)] on bare Pt(111), by each co-reactant", "what_changes": "the co-reactant", "about": "These values are gathered from the members' own records, and the series may have further members that aren't given here. A pair of members is compared in the methods that have both. The methods disagree on it if two put it in opposite orders, each by more than any stated margin, and it's otherwise too close to tell if one is within that margin. Signs are counted likewise. A percentage is null where the mean size is within the margin. Agreement between methods doesn't show that they're right.", "quantities": [{"quantity": "the energy of the fastest reaction's top, from the reactants, in eV", "methods_and_checks": ["Each member is the first loss from one small, full layer, of a molecule from its better-held half (or of the nearest pairs, for a disulfide). A molecule's going back as it came is left out of the losses by heat. Which sorts were searched depends on what lies near those molecules, such as a proton of the face's, so a difference between members may be their packings' doing. A lower path, or another reaction altogether, may exist. Plane-wave PAW DFT on slabs in the DFT code. Learned potentials proposed the structures, r²SCAN+rVV10 converged them, and any other method is a single point on those. Energies have no zero-point terms. The fastest of the searched reactions is taken for each member, by transition-state theory at 250 °C and 10 Pa, so its sort can change along the series. No rate can exceed the gas's collisions with a site. A star marks what is bound to the surface, and an amorphous face is one small patch, whose sites may not be typical. A product can fall back until its by-product leaves, or until a further step uses it up, which is assumed to take a second. An H atom that splits off an arriving molecule on a metal is assumed not to return. This method's transition states missed our check against measurements: r²SCAN+rVV10 put 18 of 19, mostly of small molecules on silicon and metals, lower against the gas than experiments do, and was off by 0.38 eV on average (76% of their mean size, or 3.7 decades in a rate at 250 °C), and rev-vdW-DF2 by 0.30 eV (59%). A second check judged r²SCAN+rVV10's mean errors by pass marks that we fixed beforehand. Its measurements are mostly of small molecules, and its desorptions mostly of weakly bound ones, near 200 K. The 55 free-energy barriers to desorption from metals were 22% off, mostly too high, which passes, but is no better than guessing one value for all (rev-vdW-DF2 was 30% off, mostly too low, and misses). Without Au and Ag r²SCAN+rVV10's error is 32%, which would miss. The 31 on bare oxides and graphite were 18% off, which passes (rev-vdW-DF2 was 29% off, and misses). The 20 prefactors of desorption were 1.5 decades off, mostly too high, which only just passes, but is no better than guessing one value for all. The 16 free-energy barriers to a first reaction on metals were 26% off, mostly too low, which misses (rev-vdW-DF2 was 26% off, mostly too low, and misses). The 14 free-energy barriers to a layer's decomposition on metals were 51% off, mostly too high, which misses, and is no better than guessing one value for all (rev-vdW-DF2 was 50% off, and misses). The worst was four times too high, in a perfect layer that left its fragments no free site, and 3 more layers gave no value. The 10 chances that a precursor reacts at a collision were 4.2 decades off, too high in 8, which misses, and is no better than guessing one value for all (rev-vdW-DF2 was 4.0 decades off, too high in 8, and misses). About half of those references are our estimates from the dose that saturates a face, whereas the calculation is for its best site. The 12 chances that H₂ or CH₄ reacts at a collision with a metal were 1.6 decades off, too high in 12, which passes (rev-vdW-DF2 was 1.0 decades off, too high in 10, and passes). The 43 full layers' densities were 27% off, which misses. On metals the outcome was right for 42 of 43 molecules that react on heating, and 18 of 27 that leave whole, which misses. Another 5 of its slowest cases hadn't ended. No rate was checked for a precursor of Mo, Ru or Hf, on a native oxide, or for any precursor on a layer. These are calculated steps on ideal slabs, and no forecast of whether or where a film grows, even where the methods agree. A rule that we built on such steps called 22 of 50 published cases of selective deposition rightly (44%), where always saying “no selectivity” gets 25."], "members": [{"member": "H₂ [hydrogen]", "note": "C₅H₇O₂* + H₂ → Hacac + H*. Its saddle is very loose, or another motion's. In r²SCAN+rVV10 its products lie 0.40 eV above that top, which can matter more to its rate. Its cell is the wider one. The layer is crowded, in that its weakest molecule gains 0.4 eV less than a lone one in r²SCAN+rVV10. Any one molecule's loss can relieve that, so a fast loss may only thin the layer.", "r²SCAN+rVV10": 0.26, "rev-vdW-DF2": 0.31, "optB88-vdW": 0.44}, {"member": "H₂O [water]", "note": "C₅H₇O₂* + H₂O → Hacac + OH*. A stretch of its way has no located saddle, and a higher one may lie there. Bonds other than its own changed too, and the energies include that. In r²SCAN+rVV10 its products lie 0.21 eV above that top, which can matter more to its rate. Its cell is the wider one. The layer is crowded, in that its weakest molecule gains 0.4 eV less than a lone one in r²SCAN+rVV10. Any one molecule's loss can relieve that, so a fast loss may only thin the layer. ", "r²SCAN+rVV10": 1.07, "rev-vdW-DF2": 1.1, "optB88-vdW": 1.03}], "agreement": {"margin": 0.03, "all methods": {"on_each_member's_sign": {"agree": 2, "disagree": 0}, "on_each_pair's_order": {"agree": 1, "disagree": 0}}, "rev-vdW-DF2 against r²SCAN+rVV10": {"on_each_member's_sign": {"agree": 2, "disagree": 0}, "on_each_pair's_order": {"agree": 1, "disagree": 0}, "mean_difference": 0.04, "mean_absolute_difference_as_percent_of_the_mean_size": 6.0, "mean_absolute_difference_in_changes_between_members_as_percent_of_their_mean_size": 2.5}, "optB88-vdW against r²SCAN+rVV10": {"on_each_member's_sign": {"agree": 2, "disagree": 0}, "on_each_pair's_order": {"agree": 1, "disagree": 0}, "mean_difference": 0.07, "mean_absolute_difference_as_percent_of_the_mean_size": 16.5, "mean_absolute_difference_in_changes_between_members_as_percent_of_their_mean_size": 27.2}}}, {"quantity": "the fastest reaction's barrier from the bound molecule, in eV", "methods_and_checks": ["Each member is the first loss from one small, full layer, of a molecule from its better-held half (or of the nearest pairs, for a disulfide). A molecule's going back as it came is left out of the losses by heat. Which sorts were searched depends on what lies near those molecules, such as a proton of the face's, so a difference between members may be their packings' doing. A lower path, or another reaction altogether, may exist. Plane-wave PAW DFT on slabs in the DFT code. Learned potentials proposed the structures, r²SCAN+rVV10 converged them, and any other method is a single point on those. Energies have no zero-point terms. The fastest of the searched reactions is taken for each member, by transition-state theory at 250 °C and 10 Pa, so its sort can change along the series. No rate can exceed the gas's collisions with a site. A star marks what is bound to the surface, and an amorphous face is one small patch, whose sites may not be typical. A product can fall back until its by-product leaves, or until a further step uses it up, which is assumed to take a second. An H atom that splits off an arriving molecule on a metal is assumed not to return. This method's transition states missed our check against measurements: r²SCAN+rVV10 put 18 of 19, mostly of small molecules on silicon and metals, lower against the gas than experiments do, and was off by 0.38 eV on average (76% of their mean size, or 3.7 decades in a rate at 250 °C), and rev-vdW-DF2 by 0.30 eV (59%). A second check judged r²SCAN+rVV10's mean errors by pass marks that we fixed beforehand. Its measurements are mostly of small molecules, and its desorptions mostly of weakly bound ones, near 200 K. The 55 free-energy barriers to desorption from metals were 22% off, mostly too high, which passes, but is no better than guessing one value for all (rev-vdW-DF2 was 30% off, mostly too low, and misses). Without Au and Ag r²SCAN+rVV10's error is 32%, which would miss. The 31 on bare oxides and graphite were 18% off, which passes (rev-vdW-DF2 was 29% off, and misses). The 20 prefactors of desorption were 1.5 decades off, mostly too high, which only just passes, but is no better than guessing one value for all. The 16 free-energy barriers to a first reaction on metals were 26% off, mostly too low, which misses (rev-vdW-DF2 was 26% off, mostly too low, and misses). The 14 free-energy barriers to a layer's decomposition on metals were 51% off, mostly too high, which misses, and is no better than guessing one value for all (rev-vdW-DF2 was 50% off, and misses). The worst was four times too high, in a perfect layer that left its fragments no free site, and 3 more layers gave no value. The 10 chances that a precursor reacts at a collision were 4.2 decades off, too high in 8, which misses, and is no better than guessing one value for all (rev-vdW-DF2 was 4.0 decades off, too high in 8, and misses). About half of those references are our estimates from the dose that saturates a face, whereas the calculation is for its best site. The 12 chances that H₂ or CH₄ reacts at a collision with a metal were 1.6 decades off, too high in 12, which passes (rev-vdW-DF2 was 1.0 decades off, too high in 10, and passes). The 43 full layers' densities were 27% off, which misses. On metals the outcome was right for 42 of 43 molecules that react on heating, and 18 of 27 that leave whole, which misses. Another 5 of its slowest cases hadn't ended. No rate was checked for a precursor of Mo, Ru or Hf, on a native oxide, or for any precursor on a layer. These are calculated steps on ideal slabs, and no forecast of whether or where a film grows, even where the methods agree. A rule that we built on such steps called 22 of 50 published cases of selective deposition rightly (44%), where always saying “no selectivity” gets 25."], "members": [{"member": "H₂ [hydrogen]", "note": "C₅H₇O₂* + H₂ → Hacac + H*. Its saddle is very loose, or another motion's. In r²SCAN+rVV10 its products lie 0.40 eV above that top, which can matter more to its rate. Its cell is the wider one. The layer is crowded, in that its weakest molecule gains 0.4 eV less than a lone one in r²SCAN+rVV10. Any one molecule's loss can relieve that, so a fast loss may only thin the layer.", "r²SCAN+rVV10": 0.32, "rev-vdW-DF2": 0.38, "optB88-vdW": 0.54}, {"member": "H₂O [water]", "note": "C₅H₇O₂* + H₂O → Hacac + OH*. A stretch of its way has no located saddle, and a higher one may lie there. Bonds other than its own changed too, and the energies include that. In r²SCAN+rVV10 its products lie 0.21 eV above that top, which can matter more to its rate. Its cell is the wider one. The layer is crowded, in that its weakest molecule gains 0.4 eV less than a lone one in r²SCAN+rVV10. Any one molecule's loss can relieve that, so a fast loss may only thin the layer. ", "r²SCAN+rVV10": 1.53, "rev-vdW-DF2": 1.44, "optB88-vdW": 1.42}], "agreement": {"margin": 0.03, "all methods": {"on_each_member's_sign": {"agree": 2, "disagree": 0}, "on_each_pair's_order": {"agree": 1, "disagree": 0}}, "rev-vdW-DF2 against r²SCAN+rVV10": {"on_each_member's_sign": {"agree": 2, "disagree": 0}, "on_each_pair's_order": {"agree": 1, "disagree": 0}, "mean_difference": -0.015, "mean_absolute_difference_as_percent_of_the_mean_size": 8.1, "mean_absolute_difference_in_changes_between_members_as_percent_of_their_mean_size": 12.4}, "optB88-vdW against r²SCAN+rVV10": {"on_each_member's_sign": {"agree": 2, "disagree": 0}, "on_each_pair's_order": {"agree": 1, "disagree": 0}, "mean_difference": 0.055, "mean_absolute_difference_as_percent_of_the_mean_size": 17.8, "mean_absolute_difference_in_changes_between_members_as_percent_of_their_mean_size": 27.3}}}, {"quantity": "the fastest reaction's effective free-energy barrier G at 250 °C and 10 Pa, in eV, such that its rate for a site is (kT/h) exp(−G/kT)", "methods_and_checks": ["Each member is the first loss from one small, full layer, of a molecule from its better-held half (or of the nearest pairs, for a disulfide). A molecule's going back as it came is left out of the losses by heat. Which sorts were searched depends on what lies near those molecules, such as a proton of the face's, so a difference between members may be their packings' doing. A lower path, or another reaction altogether, may exist. Plane-wave PAW DFT on slabs in the DFT code. Learned potentials proposed the structures, r²SCAN+rVV10 converged them, and any other method is a single point on those. Energies have no zero-point terms. The fastest of the searched reactions is taken for each member, by transition-state theory at 250 °C and 10 Pa, so its sort can change along the series. No rate can exceed the gas's collisions with a site. A star marks what is bound to the surface, and an amorphous face is one small patch, whose sites may not be typical. A product can fall back until its by-product leaves, or until a further step uses it up, which is assumed to take a second. An H atom that splits off an arriving molecule on a metal is assumed not to return. This method's transition states missed our check against measurements: r²SCAN+rVV10 put 18 of 19, mostly of small molecules on silicon and metals, lower against the gas than experiments do, and was off by 0.38 eV on average (76% of their mean size, or 3.7 decades in a rate at 250 °C), and rev-vdW-DF2 by 0.30 eV (59%). A second check judged r²SCAN+rVV10's mean errors by pass marks that we fixed beforehand. Its measurements are mostly of small molecules, and its desorptions mostly of weakly bound ones, near 200 K. The 55 free-energy barriers to desorption from metals were 22% off, mostly too high, which passes, but is no better than guessing one value for all (rev-vdW-DF2 was 30% off, mostly too low, and misses). Without Au and Ag r²SCAN+rVV10's error is 32%, which would miss. The 31 on bare oxides and graphite were 18% off, which passes (rev-vdW-DF2 was 29% off, and misses). The 20 prefactors of desorption were 1.5 decades off, mostly too high, which only just passes, but is no better than guessing one value for all. The 16 free-energy barriers to a first reaction on metals were 26% off, mostly too low, which misses (rev-vdW-DF2 was 26% off, mostly too low, and misses). The 14 free-energy barriers to a layer's decomposition on metals were 51% off, mostly too high, which misses, and is no better than guessing one value for all (rev-vdW-DF2 was 50% off, and misses). The worst was four times too high, in a perfect layer that left its fragments no free site, and 3 more layers gave no value. The 10 chances that a precursor reacts at a collision were 4.2 decades off, too high in 8, which misses, and is no better than guessing one value for all (rev-vdW-DF2 was 4.0 decades off, too high in 8, and misses). About half of those references are our estimates from the dose that saturates a face, whereas the calculation is for its best site. The 12 chances that H₂ or CH₄ reacts at a collision with a metal were 1.6 decades off, too high in 12, which passes (rev-vdW-DF2 was 1.0 decades off, too high in 10, and passes). The 43 full layers' densities were 27% off, which misses. On metals the outcome was right for 42 of 43 molecules that react on heating, and 18 of 27 that leave whole, which misses. Another 5 of its slowest cases hadn't ended. No rate was checked for a precursor of Mo, Ru or Hf, on a native oxide, or for any precursor on a layer. These are calculated steps on ideal slabs, and no forecast of whether or where a film grows, even where the methods agree. A rule that we built on such steps called 22 of 50 published cases of selective deposition rightly (44%), where always saying “no selectivity” gets 25."], "members": [{"member": "H₂ [hydrogen]", "note": "C₅H₇O₂* + H₂ → Hacac + H*. Its saddle is very loose, or another motion's. In r²SCAN+rVV10 its products lie 0.40 eV above that top, which can matter more to its rate. In r²SCAN+rVV10 that rate is 10^0.3 s⁻¹. Its cell is the wider one. The layer is crowded, in that its weakest molecule gains 0.4 eV less than a lone one in r²SCAN+rVV10. Any one molecule's loss can relieve that, so a fast loss may only thin the layer.", "r²SCAN+rVV10": 1.32, "rev-vdW-DF2": 1.37, "optB88-vdW": 1.5}, {"member": "H₂O [water]", "note": "C₅H₇O₂* + H₂O → Hacac + OH*. A stretch of its way has no located saddle, and a higher one may lie there. Bonds other than its own changed too, and the energies include that. In r²SCAN+rVV10 its products lie 0.21 eV above that top, which can matter more to its rate. In r²SCAN+rVV10 that rate is 10^-8.7 s⁻¹. Its cell is the wider one. The layer is crowded, in that its weakest molecule gains 0.4 eV less than a lone one in r²SCAN+rVV10. Any one molecule's loss can relieve that, so a fast loss may only thin the layer. ", "r²SCAN+rVV10": 2.25, "rev-vdW-DF2": 2.29, "optB88-vdW": 2.21}], "agreement": {"margin": 0.05, "all methods": {"on_each_member's_sign": {"agree": 2, "disagree": 0}, "on_each_pair's_order": {"agree": 1, "disagree": 0}}, "rev-vdW-DF2 against r²SCAN+rVV10": {"on_each_member's_sign": {"agree": 2, "disagree": 0}, "on_each_pair's_order": {"agree": 1, "disagree": 0}, "mean_difference": 0.045, "mean_absolute_difference_as_percent_of_the_mean_size": 2.5, "mean_absolute_difference_in_changes_between_members_as_percent_of_their_mean_size": 1.1}, "optB88-vdW against r²SCAN+rVV10": {"on_each_member's_sign": {"agree": 2, "disagree": 0}, "on_each_pair's_order": {"agree": 1, "disagree": 0}, "mean_difference": 0.07, "mean_absolute_difference_as_percent_of_the_mean_size": 6.2, "mean_absolute_difference_in_changes_between_members_as_percent_of_their_mean_size": 23.7}}}]}